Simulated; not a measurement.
{"formula": "KUOS2", "space_group": "P2_1/m", "property": "Bader charges", "method": {"name": "r²SCAN+rVV10, with Bader's analysis of the density", "program": "our DFT code", "known_error": "In our tests on over 100 crystals, our DFT code's and VASP's mean charges of an element differed by 0.01 e in the median, and by about 0.3 e at most, in perchlorates, where our DFT code's match a calculation with all the electrons."}, "notes": ["A Bader charge is not an oxidation state: in a salt it's usually smaller, and in an alloy it also counts how the atoms share the space.", "Our own script averages the atoms' charges, and gives any maximum of the density on a bond between two like atoms of a non-metal or metalloid to those atoms.", "The values leave out spin–orbit coupling.", "The remaining notes are on the crystal's structure and ground state.", "A partly filled 5f shell has several states in r²SCAN, and a calculation can end in one that is up to 0.1 eV per atom above the lowest, with another gap and another ranking of the magnetic orders.", "The ground state's moments on uranium are the spins alone, without the orbital moments that spin–orbit coupling brings. The real moments on uranium, and their order, may be quite different, or they may vanish.", "r²SCAN puts the filled 5f levels of uranium too high and the empty ones too low, so the real gap may be much wider than r²SCAN's.", "With spin–orbit coupling a gap in r²SCAN+rVV10 is usually too narrow, so it needn't be nearer the real one than the gap without.", "r²SCAN+rVV10 can choose the wrong magnetic order, or give one to a crystal that really has none."], "structure": {"cell": {"a": 7.336, "b": 4.072, "c": 8.614, "beta": 105.27}, "sites": [["K", "2e", 0.1964, 0.25, 0.3153], ["U", "2e", 0.3069, 0.25, 0.8197], ["O", "2e", 0.0469, 0.25, 0.7576], ["S", "2e", 0.6589, 0.25, 0.3697], ["S", "2e", 0.6856, 0.25, 0.9592]], "relaxed_in": "r²SCAN+rVV10", "starting_structure": "a calculated one from the Alexandria database"}, "values": {"mean_charges_e": {"K": 0.86, "U": 2.38, "O": -1.06, "S": -1.09}, "mean_basin_volumes_Å3": {"K": 21.1, "U": 18.4, "O": 18.5, "S": 33.0}}, "ground_state": {"method": "r²SCAN+rVV10", "program": "our DFT code", "energy_above_hull_meV_per_atom": 60, "magnetic_order": "antiferromagnetic"}, "run_times": {"this_property": ["Our DFT code, r²SCAN+rVV10 single point with Bader charges (20 atoms, 80 k-points, spin-polarised): 2.4 min on 16 vCPUs (Intel Xeon)."]}}